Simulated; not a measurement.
{"material": "amorphous SiO₂/largely crystalline HfO₂ with an oxide layer of 50% Ca and 50% Y", "family": "dipole layers between amorphous silica and largely crystalline hafnia", "design": {"dopant": "Ca", "codopant": "Y", "share": 50}, "added_cations_1e14_per_cm2": {"Ca": 3.63, "Y": 3.63}, "method": "Learned potentials made this structure. NEP89 quenched the two films, and PET-MAD relaxed them, and then, with every mass set to 25 u, melted the middle of the stack at 5000 K, held it at 3200 K for 4.5 ps, cooled it to 1400 K in 9 ps and then to 100 K, and relaxed it. r²SCAN at 500 eV (PAW, Γ point, dipole correction) then relaxed it for up to 12 steps, towards 0.12 eV/Å. Atoms tagged 0 stayed where the potentials put them, and those tagged 2 moved as one body. The undoped stacks' and crystalline oxides' values were calculated beforehand in the DFT code, with the same PAW files. A threshold shift is the vacuum step of a blank, which is the same stack with a layer of HfO₂, less this stack's.", "check_against_measurements": "This method missed its check: for six elements, differences between mean shifts were 0.32 V off, where 0.25 was allowed and predicting no change gives 0.44. That supports a large change's direction, and not its size. The other quantities are unchecked. No measured shift was compared for Ca. Measured with Y alone, in other stacks: −0.14 V for 0.1 nm of its oxide, and −0.22 V for 0.7 nm (Zheng et al., IEEE Transactions on Electron Devices, 2022).", "limits": "There is no silicon channel, gate metal or fixed charge, and the layer was put at the interface by hand. The potentials have no explicit long-range electrostatics. PET-MAD's energies favour large dipoles more than r²SCAN's do, so it probably exaggerates differences between layers. The slab's free faces can set its gap. The melt's height is fixed by an assumed volume for each oxide, which the added thickness mostly repeats.", "note": "This is one small glass. Its step scatters from glass to glass by 0.6 to 1.2 V, depending on the layer, so only the mean of many is a prediction. A state's shares are as the DFT code divides it among the atoms, and another division would give other shares.", "zero_of_the_shifts": "The blank only adds HfO₂ to HfO₂, which should shift nothing, yet its vacuum step lies 0.26 ± 0.05 V from that of the stack with no layer, for an unknown cause. So the zero of these shifts is unsure by about that much, and those from the blank were mostly more negative than the measured ones.", "threshold_shift_of_all_cells_V": {"mean": -0.735, "standard_error": 0.08, "cells": 128, "mean_from_the_stack_with_no_layer": -0.47}, "r2SCAN": {"vacuum_step_hafnia_less_silica_eV": -0.669, "slab_gap_eV": 4.28, "highest_filled_state_shares": {"O": 0.95, "Si": 0.0, "Hf": 0.04, "Y": 0.0, "Ca": 0.01}, "lowest_empty_state_shares": {"O": 0.66, "Si": 0.28, "Hf": 0.01, "Y": 0.02, "Ca": 0.03}, "threshold_shift_V": -0.875, "largest_force_left_eV_per_angstrom": 0.27, "dopants": {"Ca": {"effective_coordination_number": 5.03, "oxygen_bond_angstrom": 2.326, "share_of_its_oxygens_on_Si": 0.37, "share_of_its_oxygens_on_Hf": 0.68}, "Y": {"effective_coordination_number": 5.65, "oxygen_bond_angstrom": 2.297, "share_of_its_oxygens_on_Si": 0.47, "share_of_its_oxygens_on_Hf": 0.58}}, "Si_O_Si_bridges": 41, "oxygens_on_one_Si": 13, "O_O_bonds": 0}, "structure_from_the_learned_potentials": {"cell_angstrom": [10.5, 10.5, 29.0], "elements": "O Si Si Si O O O Si O O O O O O O Si O O Si Si O O Si O O Si O O Si O Si O Si O Si O O O Si O O O O O Si Si O O O Si O O O O Si O O Si O O O O O Si O Si O Si Si Si O O O O O Hf O Hf O O Hf Hf Hf Hf Hf O O O Hf O O O O Hf O Hf O O O O O O O O O O O O O Hf O Hf Hf O Hf Hf O O O O Hf Hf O O O Hf O O Hf O Hf Hf Hf O O O Hf O O O O Hf O O O O O O Y Ca O O Ca Ca O Ca O O Y O Y Y", "tags": "111010100110101011000100100011101000011111101111011010101000010100111010111121111111212121222221221212221222122122211111211122211122221122122121111111111111111111", "positions_angstrom": [[1.137, 6.965, 12.854], [5.719, 9.55, 10.273], [1.955, 5.94, 11.852], [6.634, 8.382, 7.601], [5.851, 1.52, 13.309], [3.826, 2.789, 8.916], [4.973, 8.527, 11.242], [9.465, 2.589, 8.369], [0.504, 2.255, 7.905], [7.988, 3.82, 14.146], [1.826, 5.602, 7.874], [0.215, 10.23, 7.862], [2.601, 9.876, 11.963], [9.564, 5.928, 6.181], [4.371, 10.441, 9.875], [0.152, 10.073, 6.227], [9.861, 3.53, 12.306], [7.584, 4.456, 11.507], [8.408, 1.641, 5.932], [4.251, 2.934, 7.376], [5.741, 6.997, 7.603], [0.172, 1.172, 12.341], [5.97, 5.375, 7.524], [7.142, 5.053, 6.46], [3.414, 6.563, 11.611], [5.689, 0.572, 6.194], [8.088, 7.968, 7.058], [10.138, 7.206, 8.492], [9.574, 2.086, 11.58], [0.876, 5.512, 15.091], [6.301, 4.9, 10.594], [8.391, 1.663, 7.567], [4.504, 2.732, 10.386], [6.766, 9.087, 9.043], [2.854, 0.858, 6.24], [1.548, 0.157, 5.568], [4.211, 0.313, 5.524], [1.584, 0.695, 10.025], [0.9, 6.24, 8.889], [3.347, 0.985, 14.076], [4.858, 4.198, 10.962], [6.073, 6.409, 11.029], [2.058, 4.466, 12.434], [4.683, 4.481, 7.077], [8.594, 4.484, 12.822], [4.853, 7.486, 14.953], [5.314, 6.968, 13.471], [9.46, 2.241, 9.969], [3.076, 2.492, 6.315], [4.665, 1.802, 14.43], [1.045, 6.11, 10.472], [6.43, 4.784, 8.96], [9.306, 5.877, 13.231], [9.149, 4.119, 7.972], [4.9, 7.09, 11.906], [2.651, 0.53, 7.85], [5.174, 6.359, 16.123], [9.586, 7.378, 6.958], [9.504, 0.503, 5.533], [8.792, 3.213, 5.533], [6.974, 1.133, 5.343], [3.447, 1.877, 11.317], [6.045, 9.573, 6.688], [3.015, 0.301, 10.775], [5.433, 1.809, 7.231], [8.686, 4.574, 6.478], [8.147, 1.658, 12.196], [6.624, 1.282, 11.886], [0.113, 6.447, 14.064], [1.196, 0.878, 8.484], [10.294, 5.595, 17.952], [10.424, 8.464, 6.061], [9.958, 0.291, 17.686], [3.029, 8.121, 17.941], [1.408, 2.808, 19.869], [9.985, 9.336, 16.055], [10.08, 1.371, 21.842], [3.034, 4.105, 19.475], [4.939, 5.25, 19.298], [8.414, 8.087, 19.956], [4.845, 1.485, 18.258], [10.041, 4.254, 19.458], [10.075, 9.448, 19.501], [6.635, 9.293, 19.508], [6.58, 5.15, 23.23], [1.171, 10.136, 15.314], [4.832, 9.102, 23.595], [4.74, 2.724, 19.969], [4.832, 7.734, 22.124], [2.86, 5.514, 17.767], [3.076, 3.9, 21.644], [6.58, 6.618, 21.836], [10.084, 3.9, 21.647], [10.08, 5.149, 23.233], [3.078, 1.371, 21.839], [7.063, 10.309, 15.826], [4.827, 3.853, 23.595], [1.333, 9.099, 23.596], [6.46, 2.941, 17.994], [10.079, 6.619, 21.84], [4.849, 0.037, 19.713], [1.332, 3.852, 23.607], [1.329, 1.042, 23.657], [8.33, 1.045, 23.656], [1.388, 5.319, 19.881], [8.326, 6.297, 23.654], [6.587, 3.898, 21.647], [4.831, 1.043, 23.649], [8.342, 0.07, 19.658], [4.831, 2.484, 22.123], [6.588, 9.147, 21.641], [8.342, 1.58, 18.24], [1.33, 7.734, 22.121], [1.329, 6.296, 23.654], [8.331, 7.736, 22.122], [1.333, 6.748, 18.422], [4.375, 3.378, 14.681], [10.157, 7.845, 14.722], [9.941, 2.874, 18.001], [6.363, 7.807, 18.183], [10.08, 10.396, 23.227], [3.087, 9.45, 19.531], [1.335, 8.017, 20.02], [8.156, 5.224, 19.348], [3.082, 6.62, 21.84], [6.582, 10.399, 23.226], [10.082, 9.148, 21.64], [8.277, 2.753, 19.998], [6.596, 4.098, 19.63], [7.904, 1.734, 16.233], [1.329, 2.487, 22.131], [8.332, 2.488, 22.128], [3.079, 10.395, 23.226], [8.335, 3.854, 23.605], [1.327, 0.025, 19.598], [10.477, 8.246, 17.827], [3.079, 5.148, 23.231], [6.584, 1.37, 21.836], [8.101, 8.926, 16.735], [4.832, 6.296, 23.657], [8.334, 9.102, 23.597], [4.646, 6.865, 18.127], [3.079, 9.147, 21.639], [4.67, 7.986, 20.001], [6.696, 10.278, 11.344], [3.282, 7.824, 14.979], [8.792, 10.37, 14.73], [3.234, 0.272, 17.746], [3.273, 9.868, 15.672], [6.526, 3.594, 15.753], [3.228, 2.919, 17.775], [1.281, 2.715, 15.17], [8.455, 6.968, 17.928], [9.507, 2.081, 14.732], [5.544, 8.971, 15.276], [0.824, 9.376, 13.074], [6.536, 0.242, 17.891], [5.229, 1.196, 15.857], [1.889, 2.435, 13.089], [5.983, 2.067, 10.612], [1.308, 1.571, 17.997], [2.539, 4.352, 15.794]]}, "structure_after_r2SCAN": {"cell_angstrom": [10.5, 10.5, 29.0], "elements": "O Si Si Si O O O Si O O O O O O O Si O O Si Si O O Si O O Si O O Si O Si O Si O Si O O O Si O O O O O Si Si O O O Si O O O O Si O O Si O O O O O Si O Si O Si Si Si O O O O O Hf O Hf O O Hf Hf Hf Hf Hf O O O Hf O O O O Hf O Hf O O O O O O O O O O O O O Hf O Hf Hf O Hf Hf O O O O Hf Hf O O O Hf O O Hf O Hf Hf Hf O O O Hf O O O O Hf O O O O O O Y Ca O O Ca Ca O Ca O O Y O Y Y", "tags": "111010100110101011000100100011101000011111101111011010101000010100111010111121111111212121222221221212221222122122211111211122211122221122122121111111111111111111", "positions_angstrom": [[1.022, 7.412, 12.654], [5.808, 9.692, 10.276], [1.909, 6.283, 11.867], [6.634, 8.382, 7.601], [5.686, 1.491, 13.25], [3.826, 2.789, 8.916], [5.19, 8.795, 11.453], [9.465, 2.589, 8.369], [0.504, 2.255, 7.905], [7.92, 4.425, 14.014], [1.936, 5.807, 7.862], [0.215, 10.23, 7.862], [2.646, 9.905, 11.939], [9.564, 5.928, 6.181], [4.419, 10.535, 9.902], [0.152, 10.073, 6.227], [9.778, 3.846, 12.179], [7.455, 4.672, 11.388], [8.408, 1.641, 5.932], [4.251, 2.934, 7.376], [5.741, 6.997, 7.603], [0.091, 1.474, 12.225], [5.97, 5.375, 7.524], [7.142, 5.053, 6.46], [3.324, 6.921, 11.454], [5.689, 0.572, 6.194], [8.088, 7.968, 7.058], [10.138, 7.206, 8.492], [9.444, 2.361, 11.559], [0.418, 6.109, 14.896], [6.149, 5.046, 10.528], [8.391, 1.663, 7.567], [4.423, 2.856, 10.399], [6.766, 9.087, 9.043], [2.854, 0.858, 6.24], [1.548, 0.157, 5.568], [4.211, 0.313, 5.524], [1.574, 0.686, 10.024], [0.947, 6.312, 8.892], [3.025, 1.265, 13.83], [4.697, 4.363, 10.919], [5.878, 6.585, 10.784], [2.059, 4.974, 12.792], [4.683, 4.481, 7.077], [8.512, 4.868, 12.611], [4.84, 7.618, 14.782], [5.239, 6.94, 13.338], [9.358, 2.329, 9.954], [3.076, 2.492, 6.315], [4.378, 2.025, 14.199], [1.053, 6.055, 10.465], [6.43, 4.784, 8.96], [9.197, 6.311, 12.704], [9.149, 4.119, 7.972], [4.851, 7.285, 11.805], [2.651, 0.53, 7.85], [5.391, 6.556, 15.937], [9.586, 7.378, 6.958], [9.504, 0.503, 5.533], [8.792, 3.213, 5.533], [6.974, 1.133, 5.343], [3.344, 2.004, 11.282], [6.045, 9.573, 6.688], [3.037, 0.38, 10.79], [5.433, 1.809, 7.231], [8.686, 4.574, 6.478], [8.015, 2.064, 12.231], [6.588, 1.454, 11.869], [-0.197, 6.977, 13.72], [1.196, 0.878, 8.484], [9.752, 6.148, 17.486], [10.424, 8.464, 6.061], [9.504, 0.868, 17.084], [2.543, 8.68, 17.428], [0.896, 3.351, 19.316], [9.588, 9.84, 15.585], [9.567, 1.911, 21.338], [2.558, 4.622, 18.983], [4.44, 5.786, 18.88], [7.906, 8.619, 19.443], [4.382, 1.979, 17.77], [9.54, 4.77, 18.936], [9.623, 9.97, 19.008], [6.21, 9.881, 19.044], [6.067, 5.69, 22.727], [0.935, 10.332, 14.9], [4.318, 9.642, 23.092], [4.251, 3.245, 19.49], [4.319, 8.274, 21.621], [2.423, 6.053, 17.298], [2.563, 4.44, 21.141], [6.067, 7.158, 21.332], [9.57, 4.439, 21.144], [9.567, 5.688, 22.73], [2.565, 1.91, 21.336], [6.668, 10.786, 15.364], [4.314, 4.393, 23.092], [0.82, 9.639, 23.093], [5.961, 3.458, 17.507], [9.566, 7.158, 21.337], [4.369, 0.538, 19.23], [0.819, 4.392, 23.104], [0.816, 1.581, 23.154], [7.817, 1.585, 23.152], [0.892, 5.849, 19.367], [7.813, 6.837, 23.151], [6.074, 4.437, 21.144], [4.318, 1.583, 23.146], [7.949, 0.625, 19.193], [4.318, 3.024, 21.62], [6.074, 9.687, 21.138], [7.858, 2.115, 17.762], [0.816, 8.273, 21.618], [0.816, 6.835, 23.151], [7.818, 8.276, 21.619], [0.828, 7.251, 17.913], [4.19, 3.622, 14.292], [9.696, 8.386, 14.15], [9.428, 3.435, 17.41], [5.803, 8.487, 17.691], [9.567, 10.936, 22.724], [2.569, 9.993, 19.042], [0.837, 8.546, 19.509], [7.632, 5.743, 18.839], [2.569, 7.159, 21.336], [6.069, 10.939, 22.723], [9.569, 9.688, 21.137], [7.794, 3.292, 19.493], [6.087, 4.618, 19.134], [7.328, 2.256, 15.776], [0.816, 3.026, 21.628], [7.819, 3.028, 21.625], [2.566, 10.935, 22.723], [7.822, 4.393, 23.102], [0.823, 0.575, 19.073], [9.993, 8.765, 17.343], [2.566, 5.688, 22.728], [6.071, 1.91, 21.333], [7.69, 9.37, 16.202], [4.319, 6.836, 23.154], [7.82, 9.642, 23.094], [4.174, 7.398, 17.729], [2.566, 9.687, 21.136], [4.093, 8.45, 19.51], [6.881, 10.538, 11.165], [3.234, 7.639, 15.03], [8.455, 10.957, 14.36], [2.74, 0.778, 17.285], [2.961, 9.981, 15.418], [6.161, 4.367, 15.354], [2.836, 3.457, 17.295], [1.033, 3.184, 15.025], [7.862, 7.465, 17.4], [9.212, 2.69, 14.775], [5.237, 9.22, 14.843], [0.59, 9.768, 12.682], [6.168, 0.758, 17.478], [4.73, 1.365, 15.637], [1.693, 2.791, 13.025], [5.907, 2.261, 10.643], [0.894, 2.147, 17.413], [2.255, 5.045, 15.274]]}, "run_times": ["melt and quench of 2 cells with the learned potential PET-MAD, 64 runs (162 atoms): 2,284 to 5,014 s each on 4 vCPUs (AMD EPYC, Intel Xeon).", "r²SCAN relaxation, 128 runs (162 atoms): 101 to 951 s each on 16 vCPUs (AMD EPYC, Intel Xeon).", "HSE06 single point, 4 runs (162 atoms): 421 to 576 s each on 16 vCPUs (AMD EPYC)."]}